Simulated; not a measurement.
{"formula": "CrNiRh6", "space_group": "P4/mmm", "property": "plasma frequency and Fermi velocity", "method": {"name": "r²SCAN", "program": "The DFT code and BoltzTraP2 26.3.1", "known_error": "In our tests on 28 metals, its plasma frequencies missed the measured ones by 13% in the median and were mostly too high, most of all in the magnets Fe and FeSn, at 1.7 and 2.6 times the measured."}, "notes": ["BoltzTraP2 interpolated the bands from 2916 irreducible k-points. The sums over the Fermi surface are at 300 K, without spin–orbit coupling. The plasma frequency is Drude's, unscreened. All electrons are taken to have one mean free path λ, which isn't calculated. Correlations that make electrons heavier are left out.", "These are the figures of the magnetic order that is given, and can change much with that order.", "The remaining notes are on the crystal's structure and ground state.", "r²SCAN puts the magnetic metals Cr, Fe and Co too low in energy beside many of their compounds, so one that has been made can seem unstable, most of all where that element is among its competing phases.", "r²SCAN can give a metal moments that are too large, or that the real one lacks, and can choose the wrong order."], "values": {"plasma_frequency_eV": 6.6, "rms_fermi_velocity_1e5_m_per_s": 4.94, "resistivity_times_mean_free_path_1e-16_ohm_m2": 5.9, "lowest_plasma_frequency_eV": 6.4, "highest_plasma_frequency_eV": 6.7, "resistivity_times_mean_free_path_along_best_axis_1e-16_ohm_m2": 5.82, "resistivity_times_mean_free_path_along_worst_axis_1e-16_ohm_m2": 6.08, "spin_polarisation_of_current_percent": -35}, "structure": {"cell": {"a": 3.762, "c": 7.529}, "sites": [["Cr", "1a", 0, 0, 0], ["Ni", "1b", 0, 0, 0.5], ["Rh", "1c", 0.5, 0.5, 0], ["Rh", "1d", 0.5, 0.5, 0.5], ["Rh", "4i", 0, 0.5, 0.2511]], "relaxed_in": "r²SCAN", "starting_structure": "a calculated one from the Alexandria database"}, "ground_state": {"method": "r²SCAN", "program": "dft", "energy_above_hull_meV_per_atom": 9, "magnetic_order": "ferrimagnetic"}, "notes_on_the_results": {"notes": ["The plasma frequency is 6.70 eV in the ab plane and 6.40 along c, with a root mean square of 6.60.", "The resistivity times λ is 5.82 × 10⁻¹⁶ Ω m² in the ab plane and 6.08 along c, with a harmonic mean of 5.90.", "The mean plasma frequency is 3.76 eV for the majority spin and 5.43 eV for the minority spin, which add in squares. In these sums the two spins have 0.28 and 0.63 states per eV and atom, with root-mean-square velocities of 5.04 and 4.90 × 10⁵ m/s. With one relaxation time, the current's spin polarisation is 35%, in favour of the minority spin."]}, "run_times": {"this_property": ["r²SCAN single point with band energies, 16 runs (8 atoms, 800 k-points, spin-polarised): from 12 s (bands at 75 k-points) to 28 s (bands at 320 k-points) on 16 vCPUs (AMD EPYC), summing to 5.2 min.", "BoltzTraP2, band interpolation and Boltzmann transport, 5 runs (8 atoms, 21 bands): from 11 s (75 irreducible k-points) to 97 s (2,916 irreducible k-points) on 4 vCPUs (AMD EPYC), summing to 2.6 min.", "Together these used 94 vCPU-minutes."]}}